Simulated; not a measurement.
{"formula": "Sr3BCNCl2", "space_group": "Pnma", "property": "phonon spectrum", "method": {"name": "harmonic phonons by finite displacements in r²SCAN", "program": "The DFT code for the forces and phonopy 4.13 for the interpolation, with our own scripts for the force constants and sums", "known_error": "In our tests of r²SCAN on insulators without moments, the highest optical frequency at Γ, without any longitudinal shift, was typically 1.3% from the measured one (91 crystals) and the entropy at 298 K 1.2% (62), with nine in ten within about 6 and 4%, but one soft polar mode was 30% too low."}, "notes": ["The force constants are from frozen waves at 8 distinct wavevectors, on a superlattice that is at least 8 Å across.", "The LO–TO splitting is from Born charges and ε∞ found by perturbation theory with r²SCAN.", "The optical frequencies at Γ are without the shift of the longitudinal modes.", "The sums over the modes are given whether or not the crystal survives to each temperature, and leave out anharmonicity and thermal expansion.", "An instability between the calculated wavevectors could be missed, as could a weak one to a uniform strain.", "The Debye temperature is that of a Debye spectrum with the same mean frequency, and can lie far from the usual one, which rests on the sound waves.", "The dispersion's lines are in the reciprocal axes of the conventional cell, and run from Γ up to the wave that doubles the primitive cell. A point with * is interpolated, which is least sure for the lowest branches, and can make a real mode imaginary. At ζ = 0 the longitudinal modes have their shift for that direction. On a superlattice under 10 Å across, a low mode with * can be off by half or more, as one was in our test of HfVGe. Only the lowest and the highest modes are listed, and … stands for the rest.", "Wavevectors q are in the reciprocal axes of the conventional cell.", "The remaining notes are on the crystal's structure and ground state.", "The gap in r²SCAN is typically 20 to 30% too narrow, by our tests."], "caution": "Some of these results are doubtful; see the notes after them.", "structure": {"cell": {"a": 14.617, "b": 4.073, "c": 11.674}, "sites": [["Sr", "4c", 0.1111, 0.25, 0.1325], ["Sr", "4c", 0.3241, 0.25, 0.3016], ["Sr", "4c", 0.3573, 0.25, 0.9381], ["B", "4c", 0.2557, 0.25, 0.6089], ["C", "4c", 0.2849, 0.25, 0.7265], ["N", "4c", 0.2426, 0.25, 0.4935], ["Cl", "4c", -0.0028, 0.25, 0.3603], ["Cl", "4c", 0.0435, 0.25, 0.8915]], "relaxed_in": "r²SCAN", "starting_structure": "a calculated one from the Materials Project"}, "values": {"has_imaginary_modes": null, "highest_frequency_cm-1": 1593, "optical_frequencies_at_gamma_cm-1": [14, 33, 46, 47, 48, 51, 59, 66, 75, 83, 85, 87, 90, 90, 92, 92, 93, 94, 98, 102, 108, 108, 110, 117, 118, 121, 122, 123, 124, 132, 133, 135, 137, 138, 141, 146, 146, 150, 153, 154, 155, 158, 158, 158, 159, 166, 172, 176, 176, 176, 178, 181, 195, 199, 202, 210, 217, 220, 235, 239, 240, 240, 240, 261, 261, 268, 277, 278, 283, 283, 285, 285, 287, 334, 340, 357, 380, 596, 596, 598, 599, 612, 612, 612, 612, 1010, 1011, 1011, 1011, 1534, 1534, 1586, 1591], "highest_longitudinal_frequency_at_gamma_cm-1": 1593, "frequencies_at_zone_boundary_cm-1": {"q = (0, 0, 1/2)": [8, 8, 30, 30, 43, 43, 56, 56, 65, 65, 71, 71, 80, 80, 85, 85, 88, 88, 95, 95, 105, 105, 107, 107, 108, 108, 115, 115, 118, 118, 124, 124, 130, 130, 134, 134, 141, 141, 146, 146, 150, 150, 154, 154, 158, 158, 161, 161, 171, 171, 176, 176, 180, 180, 187, 187, 191, 191, 207, 207, 240, 240, 240, 240, 252, 252, 260, 260, 281, 281, 284, 284, 284, 284, 312, 312, 336, 336, 369, 369, 597, 597, 598, 598, 612, 612, 612, 612, 1010, 1010, 1011, 1011, 1566, 1566, 1591, 1591], "q = (1/2, 0, 0)": [24, 24, 24, 24, 33, 33, 45, 45, 58, 58, 72, 72, 76, 76, 85, 85, 88, 88, 94, 94, 99, 99, 104, 104, 111, 111, 118, 118, 120, 120, 123, 123, 133, 133, 136, 136, 142, 142, 148, 148, 150, 150, 156, 156, 158, 158, 164, 164, 167, 167, 176, 176, 180, 180, 188, 188, 207, 207, 218, 218, 228, 228, 239, 239, 240, 240, 261, 261, 272, 272, 283, 283, 285, 285, 286, 286, 349, 349, 380, 380, 596, 596, 599, 599, 612, 612, 612, 612, 1010, 1010, 1011, 1011, 1534, 1534, 1589, 1589], "q = (1/2, 0, 1/2)": [29, 29, 30, 30, 43, 43, 46, 46, 68, 68, 71, 71, 86, 86, 87, 87, 89, 89, 90, 90, 101, 101, 102, 102, 108, 108, 110, 110, 120, 120, 123, 123, 130, 130, 136, 136, 143, 143, 147, 147, 151, 151, 158, 158, 158, 158, 162, 162, 170, 170, 176, 176, 179, 179, 180, 180, 196, 196, 206, 206, 240, 240, 240, 240, 254, 254, 257, 257, 284, 284, 284, 284, 284, 284, 299, 299, 355, 355, 363, 363, 597, 597, 598, 598, 612, 612, 612, 612, 1010, 1010, 1011, 1011, 1572, 1572, 1579, 1579], "q = (0, 1/2, 0)": [62, 62, 68, 68, 84, 84, 88, 88, 94, 94, 96, 96, 102, 102, 107, 107, 110, 110, 116, 116, 122, 122, 123, 123, 127, 127, 129, 129, 133, 133, 141, 141, 143, 143, 143, 143, 148, 148, 151, 151, 154, 154, 156, 156, 165, 165, 167, 167, 170, 170, 175, 175, 180, 180, 181, 181, 198, 198, 199, 199, 211, 211, 212, 212, 246, 246, 247, 247, 282, 282, 282, 282, 308, 308, 308, 308, 368, 368, 370, 370, 595, 595, 595, 595, 616, 616, 616, 616, 1006, 1006, 1006, 1006, 1528, 1528, 1528, 1528], "q = (0, 1/2, 1/2)": [63, 63, 67, 67, 88, 88, 90, 90, 98, 98, 98, 98, 106, 106, 109, 109, 110, 110, 111, 111, 118, 118, 121, 121, 129, 129, 131, 131, 132, 132, 141, 141, 142, 142, 145, 145, 145, 145, 145, 145, 152, 152, 161, 161, 162, 162, 165, 165, 171, 171, 172, 172, 181, 181, 182, 182, 198, 198, 198, 198, 211, 211, 212, 212, 248, 248, 249, 249, 281, 281, 282, 282, 307, 307, 308, 308, 367, 367, 370, 370, 595, 595, 595, 595, 616, 616, 616, 616, 1006, 1006, 1006, 1006, 1528, 1528, 1528, 1528], "q = (1/2, 1/2, 0)": [65, 65, 65, 65, 86, 86, 86, 86, 94, 94, 94, 94, 107, 107, 107, 107, 112, 112, 112, 112, 122, 122, 122, 122, 128, 128, 128, 128, 135, 135, 135, 135, 143, 143, 143, 143, 150, 150, 150, 150, 157, 157, 157, 157, 165, 165, 165, 165, 175, 175, 175, 175, 179, 179, 179, 179, 198, 198, 198, 198, 211, 211, 211, 211, 246, 246, 246, 246, 282, 282, 282, 282, 308, 308, 308, 308, 369, 369, 369, 369, 595, 595, 595, 595, 616, 616, 616, 616, 1006, 1006, 1006, 1006, 1528, 1528, 1528, 1528], "q = (1/2, 1/2, 1/2)": [65, 65, 65, 65, 90, 90, 90, 90, 98, 98, 98, 98, 107, 107, 107, 107, 110, 110, 110, 110, 122, 122, 122, 122, 130, 130, 130, 130, 134, 134, 134, 134, 142, 142, 142, 142, 146, 146, 146, 146, 159, 159, 159, 159, 163, 163, 163, 163, 171, 171, 171, 171, 181, 181, 181, 181, 198, 198, 198, 198, 212, 212, 212, 212, 249, 249, 249, 249, 282, 282, 282, 282, 308, 308, 308, 308, 369, 369, 369, 369, 595, 595, 595, 595, 616, 616, 616, 616, 1006, 1006, 1006, 1006, 1528, 1528, 1528, 1528]}, "dispersion_cm-1": {"(ζ, 0, 0)": {"ζ = 0": [0, 0, 0, 14, 33, 47, 47, 48, 51, 59, 66, 75, 83, 85, 87, 90, 90, "…", 1011, 1534, 1534, 1586, 1593], "ζ = 1/4*": [12, 15, 20, 25, 31, 36, 45, 49, 54, 60, 69, 75, 77, 84, 85, "…", 1011, 1011, 1534, 1534, 1587, 1592], "ζ = 1/2": [24, 24, 25, 25, 33, 33, 45, 45, 58, 58, 72, 72, 76, 76, 85, 85, 88, 88, 94, 94, 99, 99, 104, 104, 111, 111, 118, 118, 120, 120, "…", 612, 612, 1010, 1010, 1011, 1011, 1534, 1534, 1589, 1589]}, "(0, ζ, 0)": {"ζ = 0": [0, 0, 0, 14, 33, 46, 47, 48, 51, 59, 66, 75, 83, 85, 87, 90, 90, "…", 1011, 1534, 1534, 1586, 1591], "ζ = 1/4*": [34, 46, 57, 64, 64, 72, 74, 76, 77, 81, 92, 93, 93, 96, 96, 100, 103, "…", 1010, 1527, 1528, 1557, 1560], "ζ = 1/2": [62, 62, 68, 68, 84, 84, 88, 88, 94, 94, 96, 96, 101, 101, 107, 107, 110, 110, 116, 116, 122, 122, 123, 123, 127, 127, 129, 129, 133, 133, "…", 616, 616, 616, 616, 1006, 1006, 1006, 1006, 1528, 1528, 1528, 1528]}, "(0, 0, ζ)": {"ζ = 0": [0, 0, 0, 14, 33, 46, 47, 48, 51, 59, 66, 75, 83, 85, 87, 90, 90, "…", 1011, 1534, 1586, 1590, 1591], "ζ = 1/4*": [4, 12, 15, 37, 38, 44, 49, 50, 57, 61, 67, 71, 83, 84, 85, "…", 1011, 1545, 1581, 1590, 1592], "ζ = 1/2": [8, 8, 30, 30, 43, 43, 56, 56, 65, 65, 71, 71, 80, 80, 85, 85, 88, 88, 95, 95, 105, 105, 107, 107, 108, 108, 115, 115, 118, 118, "…", 612, 612, 612, 612, 1010, 1010, 1011, 1011, 1566, 1566, 1591, 1591]}}, "density_of_states": {"bin_width_cm-1": 100, "percent_of_modes": [16, 45, 14, 8, 0, 4, 4, 0, 0, 0, 4, 0, 0, 0, 0, 4]}, "mean_frequency_cm-1": 296, "mean_frequency_by_element_cm-1": {"Sr": 123, "B": 730, "C": 515, "N": 456, "Cl": 150}, "debye_temperature_of_the_mean_frequency_K": 568, "widest_gap_cm-1": 514, "branch_groups": [{"branches": 80, "range_cm-1": [0, 381], "kinetic_energy_percent": {"Sr": 45, "Cl": 30, "N": 11}}, {"branches": 4, "range_cm-1": [595, 599], "kinetic_energy_percent": {"B": 71, "C": 18, "N": 11}}, {"branches": 4, "range_cm-1": [612, 616], "kinetic_energy_percent": {"B": 75, "C": 15}}, {"branches": 4, "range_cm-1": [1004, 1011], "kinetic_energy_percent": {"C": 55, "N": 44}}, {"branches": 4, "range_cm-1": [1525, 1593], "kinetic_energy_percent": {"B": 70, "N": 18, "C": 13}}], "zero_point_energy_meV_per_atom": 55.1, "vibrational_free_energy_meV_per_atom": {"50 K": 55, "100 K": 51, "200 K": 35, "298 K": 9, "600 K": -108, "1000 K": -319}, "vibrational_entropy_J_per_K_mol_atoms": {"50 K": 3.1, "100 K": 9.8, "200 K": 21.1, "298 K": 29.0, "600 K": 44.5, "1000 K": 56.6}, "isochoric_heat_capacity_J_per_K_mol_atoms": {"50 K": 6.3, "100 K": 13.3, "200 K": 18.7, "298 K": 20.8, "600 K": 23.2, "1000 K": 24.2}, "isochoric_specific_heat_at_298_K_J_per_g_K": 0.449, "mean_on_site_force_constant_N_per_m": {"Sr": 94, "B": 482, "C": 276, "N": 297, "Cl": 50}, "rms_displacement_along_one_axis_at_298_K_Å": null, "rms_displacement_along_one_axis_at_0_K_Å": null, "rms_displacement_by_axis_at_298_K_Å": null}, "ground_state": {"method": "r²SCAN", "program": "dft", "energy_above_hull_meV_per_atom": 0, "magnetic_order": "none"}, "notes_on_the_results": {"notes": ["The mode of 8 cm⁻¹ at q = (0, 0, 1/2) is within the calculation's noise of zero, and so might be imaginary.", "The zone's boundary is listed only where a wave doubles the cell. The softest mode there has 73% of its kinetic energy on Sr and 16% on Cl, and moves the atoms mostly along b.", "A mode at Γ or on the zone's boundary is too soft, beside the calculation's noise, to be sure of its frequency or that it's real, so the displacements are unsettled and may be far off, and the sums at 50 to 200 K are less sure than the rest."]}, "run_times": {"this_property": ["r²SCAN single point, 130 runs: from 18 s (32 atoms, 48 k-points) to 88 s (64 atoms, 24 k-points) on 16 vCPUs (AMD EPYC), summing to 1.7 h.", "r²SCAN DFPT permittivity and Born charges with their ground state (32 atoms, 24 k-points, further k-points of its own for the field's response): 56 s on 16 vCPUs (AMD EPYC).", "phonopy, phonon spectrum and thermal properties from given force constants (32 atoms): 6 s on 4 vCPUs (AMD EPYC).", "phonopy, phonon density of states from given force constants (32 atoms): 3 s on 4 vCPUs (AMD EPYC).", "phonopy, phonon dispersion from given force constants (32 atoms): 2 s on 4 vCPUs (AMD EPYC).", "Together these used 28 vCPU-hours."]}}